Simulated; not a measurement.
{"formula": "LaFeSi2", "space_group": "P-1", "property": "orbital make-up of the electronic states", "method": {"name": "r²SCAN, with Löwdin's projections of the states", "program": "our DFT code", "known_error": "In our tests on 61 crystals, our DFT code and VASP agreed within 0.05 eV on a centre and 1 point on a share nine times in ten, but another choice of orbitals often changes a share by 10 to 60% of itself, and typically moves a centre by 0.1 eV, or by 0.3 for an early metal's d and 0.7 for a metal's p."}, "notes": ["Our DFT code projects the states on free atoms' orbitals, made orthogonal by Löwdin's method, and our own script averages over energy, so counts and shares are approximate.", "A shell's centre is the mean energy of the middle 80% of its filled states, over all its element's atoms, and its marks are the means around their 10% and 90% points. Its count includes its share of the bonds, so a formally empty shell has one too.", "Energies are from the Fermi level, and states are counted down to −12 eV, or −17 for La 5d and Si 3p. A shell may have gaps between its marks, so its centre is a mean and needn't be a level. Weight in a distant band can pull a mark far out, and the centre too.", "Densities of states are of both spins, and are converged to about 5%, except beside narrow peaks and in dips. Those at the Fermi level are averaged over about 0.1 eV, so beside a steep edge they take in its tail.", "The rest of the states lies in shells that aren't named, such as most elements' outer s, or in no orbital, as between the atoms. Most metals' empty p shells aren't projected on, so their neighbours' counts and shares take in part of that weight.", "The d shell of La is wide enough to take in part of the neighbours' states, so its weight in the filled states and at the Fermi level can be too high.", "The f shell of La is empty in the free atom, so its count is mixed in from other states, and its weight in the filled states and at the Fermi level depends much on the projection.", "The remaining notes are on the crystal's structure and ground state.", "r²SCAN puts the magnetic metals Cr, Fe and Co too low in energy beside many of their compounds, so one that has been made can seem unstable, most of all where that element is among its competing phases.", "r²SCAN can give a metal moments that are too large, or that the real one lacks, and can choose the wrong order."], "caution": "The crystal's structure or ground state is in some doubt; see the notes after the results.", "structure": {"cell": {"a": 4.078, "b": 4.456, "c": 8.38, "alpha": 76.45, "beta": 90, "gamma": 89.89}, "sites": [["La", "2i", 0.2494, 0.3975, 0.2049], ["Fe", "2i", 0.2565, 0.1171, 0.6126], ["Si", "2i", 0.247, 0.6749, 0.5058], ["Si", "2i", 0.251, 0.0414, 0.9084]], "relaxed_in": "r²SCAN", "starting_structure": "a guess, made by putting other elements into a known structure and scaling its cell"}, "values": {"filled_shells": {"La 5d": {"electrons_per_atom": 2.4, "centre_eV": -2.72, "lower_mark_eV": -8.0, "upper_mark_eV": -0.5}, "La 4f": {"electrons_per_atom": 0.2, "centre_eV": -1.85, "lower_mark_eV": -5.6, "upper_mark_eV": -0.2}, "Fe 3d": {"electrons_per_atom": 6.9, "centre_eV": -2.19, "lower_mark_eV": -4.0, "upper_mark_eV": -0.6}, "Si 3p": {"electrons_per_atom": 2.9, "centre_eV": -3.27, "lower_mark_eV": -7.6, "upper_mark_eV": -1.1}}, "states_at_the_fermi_level_per_eV_per_atom": 0.42, "mean_states_per_eV_per_atom_in_ranges_from_the_fermi_level": {"−1.5 to 0 eV": 0.74, "−0.3 to 0 eV": 0.5, "0 to 0.3 eV": 0.49, "0 to 1.5 eV": 0.55}, "shares_at_the_fermi_level_percent": {"Fe 3d": 44, "La 5d": 22, "Si 3p": 19, "La 4f": 4, "the rest": 10}, "states_at_the_fermi_level_per_eV_per_atom_of_its_element": {"La 5d": 0.37, "La 4f": 0.073, "Fe 3d": 0.74, "Si 3p": 0.16}}, "ground_state": {"method": "r²SCAN", "program": "our DFT code", "energy_above_hull_meV_per_atom": 14, "magnetic_order": "antiferromagnetic"}, "notes_on_the_results": {"notes": ["Within 1.5 eV of the Fermi level the density of states, per eV and atom and averaged over about 0.1 eV, is highest (1.04) at −1.45 eV. Within 1.5 eV of the Fermi level it is lowest (0.42) at the Fermi level.", "The remaining notes are on the crystal's structure and ground state.", "The crystal's structure is within 0.1 Å of space group P2_1/m.", "The crystal's relaxation began in space group Cmcm with 8 atoms in the primitive cell, and didn't keep that symmetry.", "Another structure of this formula, one from the Materials Project in space group Cmcm, lies 11 meV per atom below the crystal.", "Against the structure on which the magnetic orders were first compared, the lowest one's relaxation strains the crystal by up to 3.2% and shifts atoms by up to 0.35 Å."]}, "run_times": {"this_property": ["Our DFT code, r²SCAN single point with density of states (16 atoms, 180 k-points, 968-point k-mesh for the density of states, spin-polarised): 3.6 min on 16 vCPUs (AMD EPYC)."]}}